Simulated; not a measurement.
{"formula": "MgPSeS2", "space_group": "C2/m", "property": "point defect", "of": {"defect": "P vacancy"}, "method": {"name": "HSE06 supercell at one k-point, with the atoms held where r²SCAN+rVV10 left them after a search in PBEsol, and corrected for its size", "program": "VASP 6.6.1, with our DFT code for the band gap and the permittivities, and pydefect 0.10.1 for the correction"}, "notes": ["Charges from +3 to −1 were calculated, in a supercell of 50 atoms whose images lie 10.6 Å apart. There, at one mean-value k-point, away from Γ, VASP relaxed 16 defect structures with PBEsol, and then, with r²SCAN+rVV10, the best at each charge that the defect held. A relaxation stops, often at its first step in the second functional, once it is predicted to gain under 4 meV more in the first or 8 meV in the second, and that gain is counted. One that runs out of steps may have up to 50 meV left. The size correction (after Kumagai and Oba) uses a static permittivity of 4.5 to 9.5 by axis.", "The remaining notes are on the crystal's structure and ground state.", "The gap in r²SCAN+rVV10 is typically 20 to 30% too narrow, by our tests."], "caution": "Some of these results are doubtful; see the notes after them.", "values": {"host_band_gap_eV": 3.45, "stable_charges": null, "transition_levels": [{"charges": "+1/-1", "above_valence_band_eV": 1.95, "below_conduction_band_eV": 1.5}]}, "structure": {"cell": {"a": 6.222, "b": 10.607, "c": 6.987, "beta": 106.26}, "sites": [["Mg", "4g", 0, 0.1696, 0], ["P", "4i", 0.4397, 0, 0.836], ["Se", "4i", 0.2545, 0, 0.2606], ["S", "8j", 0.2409, 0.3385, 0.239]], "relaxed_in": "r²SCAN+rVV10", "starting_structure": "a calculated one from the Open Quantum Materials Database"}, "ground_state": {"method": "r²SCAN+rVV10", "program": "our DFT code", "energy_above_hull_meV_per_atom": 5, "magnetic_order": "none"}, "notes_on_the_results": {"notes": ["VASP then ran HSE06 on three of the defect's structures and on the perfect cell, with the atoms held. Those are the states that were stable in r²SCAN or might become so, and the hybrid hasn't tested any other charge. The valence-band top is the perfect cell's highest level, moved by r²SCAN's step from its k-point to the true top, and the gap of 3.4 eV is HSE06's by our DFT code.", "The study in r²SCAN has these doubts. A separate search, for the crystal's doping limits, found this defect lower, with a formation energy at the valence-band top of 10.30 eV at a charge of −3. So which charges are stable isn't settled, nor is any level or energy that this undercuts. The hybrid ran only on its structures, so a level beside a charge of −3 isn't settled here either.", "As the Fermi level rises through the gap, the defect's charge seems to go from +1 to −1. (+1/−1) lies 1.95 eV above the valence-band top and 1.50 eV below the conduction-band bottom. It takes more than one electron at once (negative U), and there the charge 0 lies 0.13 eV higher.", "Counting from the valence-band top, the study from r²SCAN+rVV10's energies, in the same gap, has (+1/−1) at 1.85 eV.", "At a charge of +1, one Se atom nearby moves 2.0 Å, into the empty site, and then has 2 S at 2.18 Å and 1 P at 2.37 Å. At a charge of −1, one S atom nearby moves 1.0 Å away from the site, and then has 2 Mg at 2.39 to 2.44 Å and 1 Se at 2.60 Å, while one other S atom moves 1.0 Å away from the site, and 5 atoms have between them formed 1 P–Se bond of 2.22 Å and 2 S–Se bonds of 2.60 Å.", "At a charge of +1 it has in effect become Se on P's site beside a vacancy of Se. No barrier to that change was calculated, so a plain vacancy may persist, with other levels. Only the nearest neighbours are listed, so longer bonds may be left out.", "HSE06 often makes so wide a gap too narrow, by a few tenths of an eV or, in the widest, by over 2 eV, so levels may lie further from one edge or both than is given, and one just inside the true gap may be missed."], "on_the_method": {"known_error": "This sort of defect wasn't checked systematically, but donors' levels deeper than 0.1 eV were 0.3 eV from measured ones on average, and anion vacancies' 0.5 eV."}}, "run_times": {"this_property": ["Our DFT code, r²SCAN single point, 2 runs (10 atoms): 9 s (45 k-points) and 19 s (180 k-points) on 4 vCPUs (AMD EPYC).", "Our DFT code, r²SCAN single point with band energies (10 atoms, 45 k-points, bands at 99 k-points): 7 s on 16 vCPUs (AMD EPYC).", "Our DFT code, r²SCAN single point with band energies, 2 runs (10 atoms, 45 k-points): 10 s (bands at 11 k-points) and 13 s (bands at 33 k-points) on 4 vCPUs (AMD EPYC).", "Our DFT code, HSE06 single point with band energies (10 atoms, 45 k-points, bands at 3 k-points): 38 s on 16 vCPUs (AMD EPYC).", "Our DFT code, r²SCAN single point with band energies (10 atoms, 100 k-points, bands at 4 k-points): 13 s on 4 vCPUs (Intel Xeon).", "Our DFT code, r²SCAN DFPT Γ-point phonons, permittivity and Born charges with their ground state (10 atoms, 84 k-points, further k-points of its own for the field's response): 57 s on 16 vCPUs (Intel Xeon).", "pydefect, finite-size charge corrections, 19 runs: 2 to 3 s each on 4 vCPUs (AMD EPYC), summing to 44 s.", "Its runs, timed or not, include those on the perfect crystal, and the semilocal search for the defect's structures."]}}